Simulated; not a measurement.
{"formula": "C8H11BF4N6O2", "space_group": "P-1", "property": "spin–orbit splittings at the band edges", "method": {"name": "r²SCAN with spin–orbit coupling", "program": "dft", "known_error": "In our tests on 11 semiconductors with no atom heavier than tellurium, r²SCAN's split-off energies were typically 5% under the measured ones (in Carrier and Wei, arXiv:cond-mat/0403409), while its gaps are usually too narrow, and its spin splittings have had only one test against measurement (Sakano et al., arXiv:1205.3005)."}, "notes": ["The bands, and so the gap, were made self-consistent with spin–orbit coupling, with no atom moved.", "The crystal has an inversion, which with time reversal keeps every level twofold, so no band's spins are split.", "Coordinates of k are in the reciprocal axes of the conventional cell.", "The remaining notes are on the crystal's structure and ground state.", "In a crystal of molecules, the gap in r²SCAN+rVV10 was typically 35 to 45% narrower than by G₀W₀ in our tests."], "structure": {"cell": {"a": 8.022, "b": 8.483, "c": 9.309, "alpha": 112.43, "beta": 87.4, "gamma": 103.54}, "sites": [["C", "2i", 0.0733, 0.1007, 0.3179], ["C", "2i", 0.0882, 0.8032, 0.8315], ["C", "2i", 0.1095, 0.4046, 0.3737], ["C", "2i", 0.1542, 0.2776, 0.4075], ["C", "2i", 0.1892, 0.4079, 0.9357], ["C", "2i", 0.3478, 0.3163, 0.0791], ["C", "2i", 0.3713, 0.6211, 0.1521], ["C", "2i", 0.418, 0.4925, 0.1816], ["H", "2i", 0.0406, 0.5369, 0.769], ["H", "2i", 0.0391, 0.8397, 0.2761], ["H", "2i", 0.1148, 0.0615, 0.8591], ["H", "2i", 0.1662, 0.5425, 0.4352], ["H", "2i", 0.1992, 0.9862, 0.4184], ["H", "2i", 0.2509, 0.3086, 0.4971], ["H", "2i", 0.2303, 0.6759, 0.0033], ["H", "2i", 0.3403, 0.0585, 0.0283], ["H", "2i", 0.4199, 0.7595, 0.2204], ["H", "2i", 0.4803, 0.2103, 0.184], ["H", "2i", 0.5056, 0.5219, 0.2781], ["B", "2i", 0.414, 0.828, 0.5833], ["O", "2i", 0.0864, 0.3787, 0.8255], ["O", "2i", 0.1904, 0.8387, 0.9408], ["N", "2i", 0.0096, 0.6347, 0.7412], ["N", "2i", 0.0453, 0.9313, 0.796], ["N", "2i", 0.107, 0.9659, 0.3381], ["N", "2i", 0.2311, 0.2773, 0.9634], ["N", "2i", 0.2608, 0.5791, 0.0303], ["N", "2i", 0.3968, 0.1851, 0.0956], ["F", "2i", 0.2606, 0.8182, 0.5094], ["F", "2i", 0.3941, 0.673, 0.6134], ["F", "2i", 0.4449, 0.9711, 0.7255], ["F", "2i", 0.4491, 0.1606, 0.5129]], "relaxed_in": "r²SCAN+rVV10", "starting_structure": "a measured one from the Crystallography Open Database"}, "values": {"r²SCAN_gap_without_the_coupling_eV": 3.25, "r²SCAN_gap_with_the_coupling_eV": 3.25, "valence_top_at": "zone-boundary point k = (0, 0.5, 0)", "conduction_bottom_at": "zone-boundary point k = (0.5, −0.5, 0.5)", "valence_spin_splitting_meV": 0, "valence_spin_splitting_coefficient_α_eV_Å": 0, "conduction_spin_splitting_meV": 0, "conduction_spin_splitting_coefficient_α_eV_Å": 0}, "ground_state": {"method": "r²SCAN+rVV10", "program": "dft", "energy_above_hull_meV_per_atom": 88, "magnetic_order": "none"}, "notes_on_the_results": {"notes": ["Without the coupling, neither edge is a threefold level that lies clear of the other bands, so no split-off energy is given.", "The remaining notes are on the crystal's structure and ground state.", "Its volume ends 8% smaller than in the measured structure from which it began. The calculation leaves out thermal and zero-point expansion."]}, "run_times": {"this_property": ["r²SCAN single point, 2 runs (64 atoms): 7 s (18 k-points) and 21 s (80 k-points) on 16 vCPUs (AMD EPYC).", "r²SCAN single point with band energies, 3 runs (64 atoms, 18 k-points): from 16 s (bands at 30 k-points) to 33 s (bands at 96 k-points) on 16 vCPUs (AMD EPYC), summing to 66 s.", "r²SCAN+SOC single point with band energies (64 atoms, 18 k-points, with a search for the band edges over many further k-points): 30 s on 16 vCPUs (Intel Xeon).", "Together these used 33 vCPU-minutes."]}}